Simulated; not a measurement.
{"formula": "SrTe", "space_group": "Fm-3m", "property": "the gap and the moments in HISS, a hybrid with two range separations", "method": {"name": "a middle-range hybrid, starting from the crystal as relaxed in r²SCAN+rVV10", "program": "dft", "run_in": "HISS", "in_general": "HISS has exact exchange only at middle range (Lucero et al., 2012). Spin–orbit coupling and zero-point motion are left out. Allowing for those, in our tests it usually beat HSE06 in main-group semiconductors above 1.5 eV (tetrahedral ones mostly within 0.3), copper and silver halides, and wide-gap ionic crystals, though there it stays too narrow. Narrower gaps were too wide, and transition-metal oxides' by up to 3 eV. The DFT code gives the levels and the moments, and our own scripts find the band edges among them.", "caveats": ["Spin–orbit coupling, which is left out, may narrow this gap. In our tests on 257 tellurides, pooled over methods from PBE and r²SCAN to hybrids and G₀W₀, it took 0.2 eV off the gap in the median, and up to 0.6.", "The authors of HISS fitted its three parameters partly to the band gaps of a small set of solids, and this crystal may have been among them."]}, "notes": ["The DFT code calculated the crystal as relaxed in r²SCAN+rVV10, with no atom moved, in HISS, which has exact exchange only at middle range, on PBE: at most 36%, where two electrons are 0.8 Å apart, and none where they meet or are far apart."], "values": {"band_gap_by_HISS_in_eV": 2.73, "excess_of_the_least_direct_gap_over_the_band_gap_by_HISS_in_eV": 0.84}, "structure": {"cell": {"a": 6.666}, "sites": [["Sr", "4a", 0, 0, 0], ["Te", "4b", 0.5, 0.5, 0.5]], "relaxed_in": "r²SCAN+rVV10", "starting_structure": "a calculated one from the Materials Project"}, "notes_on_the_results": {"notes": ["Band gap (HISS): 2.73 eV, indirect, from Γ to X. The least direct gap is 3.57 eV, at X. Spin–orbit coupling, which is left out, may narrow this gap. In our tests on 257 tellurides, pooled over methods from PBE and r²SCAN to hybrids and G₀W₀, it took 0.2 eV off the gap in the median, and up to 0.6. r²SCAN+rVV10's own gap is 2.08 eV, and its least direct gap is 2.83 eV."]}, "run_times": {"this_calculation": ["HISS single point with band energies (2 atoms, 5×5×5 k-mesh, bands at 1 k-point): 10 s on 16 vCPUs (AMD EPYC)."]}}